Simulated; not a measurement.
{"formula": "K2PbCl8", "space_group": "C2/m", "property": "band gap", "method": {"name": "HSE06, without phonons or spin–orbit coupling, but for the values that name the coupling", "program": "dft", "known_error": "In our tests on 150 semiconductors to which it gave 1 to 4 eV, HSE06 missed the measured gap by 0.3 eV on average, and was up to about 1 eV too narrow in ionic ones."}, "notes": ["HSE06's band edges were sought on its k-mesh, at points where the ground state's bands lie at or near their edges, and where its own levels pointed to a narrower gap. So a place that symmetry doesn't fix is usually taken from those bands, and is only rough.", "The change that spin–orbit coupling makes to the gap is from HSE06 made self-consistent with it.", "Coordinates of k are in the reciprocal axes of the conventional cell."], "structure": {"cell": {"a": 11.906, "b": 8.631, "c": 7.688, "beta": 116.49}, "sites": [["K", "4i", 0.2503, 0, 0.6289], ["Pb", "2a", 0, 0, 0], ["Cl", "4i", 0.2111, 0, 0.9959], ["Cl", "4i", 0.4165, 0, 0.3762], ["Cl", "8j", 0.0783, 0.2044, 0.2679]], "relaxed_in": "r²SCAN+rVV10", "starting_structure": "a calculated one from the Alexandria database"}, "values": {"band_gap_eV": 2.79, "gap_type": "indirect, but nearly direct", "valence_top_at": "zone-boundary point k = (0.5, 0.5, −0.5)", "conduction_bottom_at": "near k = (0.39, 0, −0.08)", "least_direct_gap_eV": 2.8, "least_direct_gap_at": "Γ", "band_gap_with_spin_orbit_eV": 2.82, "gap_type_with_spin_orbit": "direct, or nearly so", "least_direct_gap_with_spin_orbit_eV": 2.82}, "ground_state": {"method": "r²SCAN+rVV10", "program": "dft", "energy_above_hull_meV_per_atom": 64, "band_gap_eV": 1.84, "band_gap_with_spin_orbit_eV": 1.86, "magnetic_order": "none"}, "run_times": {"this_property": ["HSE06 single point with band energies, 2 runs (11 atoms): 15 s (12 k-points, bands at 3 k-points) and 21 s (3×3×3 k-mesh, bands at 7 k-points) on 16 vCPUs (Intel Xeon).", "HSE06+SOC single point with band energies (11 atoms, 12 k-points, bands at 3 k-points): 2.8 min on 16 vCPUs (Intel Xeon).", "Together these used 54 vCPU-minutes."]}}